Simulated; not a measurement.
{"formula": "La3GaTe6", "space_group": "Cmc2_1", "property": "orbital make-up of the electronic states", "method": {"name": "r²SCAN+rVV10, with Löwdin's projections of the states", "program": "our DFT code", "known_error": "In our tests on 61 crystals, our DFT code and VASP agreed within 0.05 eV on a centre and 1 point on a share nine times in ten, but another choice of orbitals often changes a share by 10 to 60% of itself, and typically moves a centre by 0.1 eV, or by 0.3 for an early metal's d and 0.7 for a metal's p."}, "notes": ["Our DFT code projects the states on free atoms' orbitals, made orthogonal by Löwdin's method, and our own script averages over energy, so counts and shares are approximate.", "A shell's centre is the mean energy of the middle 80% of its filled states, over all its element's atoms, and its marks are the means around their 10% and 90% points. Its count includes its share of the bonds, so a formally empty shell has one too.", "Energies are from the valence-band top, and states are counted down to −12 eV, or −17 for La 5d, Ga 4s, Ga 4p, Te 5s and Te 5p. A shell may have gaps between its marks, so its centre is a mean and needn't be a level. Weight in a distant band can pull a mark far out, and the centre too.", "The shares of the highest filled and the lowest empty state are means over any states that are degenerate with them. Those within 0.3 eV can differ, since a flatter band nearby can outweigh that state.", "The rest of the states lies in shells that aren't named, such as most elements' outer s, or in no orbital, as between the atoms. Most metals' empty p shells aren't projected on, so their neighbours' counts and shares take in part of that weight.", "The d shell of La is wide enough to take in part of the neighbours' states, so its weight in the filled states can be too high.", "The f shell of La is empty in the free atom, so its count is mixed in from other states, and its weight in the filled states depends much on the projection.", "r²SCAN puts the empty f levels of La too low, so their share of the lowest empty states can be too high.", "These states are calculated without spin–orbit coupling, which would split Te 5p.", "The remaining notes are on the crystal's structure and ground state.", "Without spin–orbit coupling, a narrow gap in r²SCAN+rVV10 of a compound of Sb, Te, Hg or Tl can be too wide as well as too narrow.", "With spin–orbit coupling a gap in r²SCAN+rVV10 is usually too narrow, so it needn't be nearer the real one than the gap without."], "caution": "The crystal's structure or ground state is in some doubt; see the notes after the results.", "values": {"filled_shells": {"La 5d": {"electrons_per_atom": 1.9, "centre_eV": null, "lower_mark_eV": null, "upper_mark_eV": -0.7}, "La 4f": {"electrons_per_atom": 0.2, "centre_eV": -1.09, "lower_mark_eV": -3.6, "upper_mark_eV": -0.3}, "Ga 4s": {"electrons_per_atom": 1.1, "centre_eV": -6.84, "lower_mark_eV": -11.3, "upper_mark_eV": -4.8}, "Ga 4p": {"electrons_per_atom": 1.9, "centre_eV": null, "lower_mark_eV": null, "upper_mark_eV": -1.5}, "Te 5s": {"electrons_per_atom": 1.7, "centre_eV": -10.3, "lower_mark_eV": -11.2, "upper_mark_eV": -8.9}, "Te 5p": {"electrons_per_atom": 4.5, "centre_eV": -1.83, "lower_mark_eV": -3.6, "upper_mark_eV": -0.5}}, "shares_within_0.3_eV_of_the_valence_band_top_percent": {"Te 5p": 83, "La 5d": 9, "La 4f": 5, "the rest": 2}, "shares_within_0.3_eV_of_the_conduction_band_bottom_percent": {"La 5d": 44, "Te 5p": 20, "Ga 4s": 18, "La 4f": 8, "Te 5s": 2, "Ga 4p": 2, "the rest": 6}, "shares_of_the_highest_filled_state_percent": {"Te 5p": 88, "La 4f": 8, "La 5d": 2, "the rest": 2}, "shares_of_the_lowest_empty_state_percent": {"La 5d": 39, "Te 5p": 23, "Ga 4s": 23, "La 4f": 6, "Te 5s": 2, "the rest": 6}}, "structure": {"cell": {"a": 12.512, "b": 15.355, "c": 7.444}, "sites": [["La", "4a", 0, 0.0983, 0], ["La", "8b", 0.1809, 0.4031, 0.1084], ["Ga", "4a", 0, 0.2974, 0.6476], ["Te", "4a", 0, 0.279, 0.2979], ["Te", "4a", 0, 0.4584, 0.7867], ["Te", "8b", 0.1624, 0.0364, 0.3034], ["Te", "8b", 0.1681, 0.2361, 0.8176]], "relaxed_in": "r²SCAN+rVV10", "starting_structure": "a calculated one from the Alexandria database"}, "ground_state": {"method": "r²SCAN+rVV10", "program": "our DFT code", "energy_above_hull_meV_per_atom": 52, "magnetic_order": "none"}, "notes_on_the_results": {"notes": ["Part of La 5d lies far down, among the s bands, which pull its lower mark down to −8.6 eV, and can pull its centre too, which comes out at −2.43 eV, so neither is given as a value.", "Part of Ga 4p lies far down, among the s bands, which pull its lower mark down to −10.5 eV, and can pull its centre too, which comes out at −4.61 eV, so neither is given as a value.", "The remaining notes are on the crystal's structure and ground state.", "The ground state's band edges weren't searched for again with spin–orbit coupling, so its gap with that may be too wide."]}, "run_times": {"this_property": ["Our DFT code, r²SCAN+rVV10 single point with density of states (20 atoms, 36 k-points, 288-point k-mesh for the density of states): 3.1 min on 16 vCPUs (AMD EPYC)."]}}